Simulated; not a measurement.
{"formula": "PbFe12O19", "space_group": "P6_3/mmc", "property": "the gap and the moments in HISS, a hybrid with two range separations", "method": {"name": "a middle-range hybrid, starting from the crystal as relaxed in r²SCAN+U (U = 2.5 eV on Fe)", "program": "dft", "run_in": "HISS", "in_general": "HISS has exact exchange only at middle range (Lucero et al., 2012). Spin–orbit coupling and zero-point motion are left out. Allowing for those, in our tests it usually beat HSE06 in main-group semiconductors above 1.5 eV (tetrahedral ones mostly within 0.3), copper and silver halides, and wide-gap ionic crystals, though there it stays too narrow. Narrower gaps were too wide, and transition-metal oxides' by up to 3 eV. The DFT code gives the levels and the moments, and our own scripts find the band edges among them.", "caveats": ["Spin–orbit coupling, which is left out, may narrow this gap. In our tests on 186 insulators with lead, pooled over methods from PBE and r²SCAN to hybrids and G₀W₀, it took 0.3 eV off the gap in the median, and up to 1.4.", "The authors of HISS fitted its three parameters partly to the band gaps of a small set of solids, and this crystal may have been among them."]}, "notes": ["The DFT code calculated the crystal as relaxed in r²SCAN+U, with no atom moved and in its magnetic order, in HISS, which has exact exchange only at middle range, on PBE: at most 36%, where two electrons are 0.8 Å apart, and none where they meet or are far apart."], "values": {"band_gap_by_HISS_in_eV": 3.66, "excess_of_the_least_direct_gap_over_the_band_gap_by_HISS_in_eV": 0.29}, "structure": {"cell": {"a": 5.906, "c": 23.056}, "sites": [["Pb", "2c", "1/3", "2/3", 0.25], ["Fe", "2a", 0, 0, 0], ["Fe", "2b", 0, 0, 0.25], ["Fe", "4f", "1/3", "2/3", 0.5272], ["Fe", "4f", "1/3", "2/3", 0.6909], ["Fe", "12k", 0.1687, 0.3374, 0.1091], ["O", "4e", 0, 0, 0.152], ["O", "4f", "1/3", "2/3", 0.0552], ["O", "6h", 0.8178, 0.6356, 0.25], ["O", "12k", 0.1568, 0.3136, 0.5525], ["O", "12k", 0.4966, 0.9932, 0.1507]], "relaxed_in": "r²SCAN+U (U = 2.5 eV on Fe)", "starting_structure": "a calculated one from the Materials Project"}, "notes_on_the_results": {"notes": ["Band gap (HISS): 3.66 eV, from the top of the valence bands at Γ in the majority spin to the bottom of the conduction bands at Γ in the other. The least direct gap within one spin is 3.95 eV, at Γ. Spin–orbit coupling, which is left out, may narrow this gap. In our tests on 186 insulators with lead, pooled over methods from PBE and r²SCAN to hybrids and G₀W₀, it took 0.3 eV off the gap in the median, and up to 1.4. r²SCAN+U's own gap is 1.88 eV, and its least direct gap within one spin is 2.18 eV.", "Moments in HISS: Fe1 4.08 (3.96 before), Fe2 3.87 (3.75 before), Fe3 3.89 (3.75 before), Fe4 4.04 (3.90 before), Fe5 4.00 (3.89 before), O1 0.36 (0.38 before), O5 0.18 (0.18 before) μB, with a net moment of 20.00 μB per formula unit."]}, "run_times": {"this_calculation": ["HISS single point with band energies (64 atoms, 9 k-points, bands at 1 k-point, spin-polarised): 15 min on 32 vCPUs (Intel Xeon)."]}}